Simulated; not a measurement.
{"formula": "Ca2(Se2O5)(SeO3)", "space_group": "P-1", "property": "Seebeck coefficient against doping and temperature", "of": {"carriers": "holes"}, "method": {"name": "Boltzmann equation at a constant relaxation time, on HSE06's bands with spin–orbit coupling, as our own script fitted them to its levels and r²SCAN's", "program": "The DFT code and BoltzTraP2 26.3.1", "known_error": "In our only tests with gaps over 1 eV in r²SCAN, on three oxides and TiCoSb, whose gaps reach 2.2 eV, it fell short of all 14 measured coefficients, typically by a third. Our checks add no k-points between the lines that a note describes, so a value can occasionally be off by several times what they show, above all where many bands cross near an edge, as in a supercell."}, "notes": ["Each mass is that of one parabolic band with as many holes and the same conductivity or Seebeck coefficient.", "The values without an axis are for grains of all orientations side by side. In so low a symmetry the axes are the conductivity's principal ones, which are found anew at each doping and temperature.", "While one sign of carrier conducts, the coefficient depends on how the relaxation time changes with energy, and not on its length. The second set of values has scattering in proportion to the density of states, which in doped crystals missed measurements by more, nearly always falling short, and sometimes had the wrong sign.", "Doping only moves the Fermi level in the static crystal's bands, which is crude at 10²¹ per cm³. Phonon drag and polarons are left out, and whether the crystal can be so doped or so heated isn't calculated.", "The remaining notes are on the crystal's structure and ground state.", "The gap in r²SCAN is typically 20 to 30% too narrow, by our tests."], "caution": "Some of these results are doubtful; see the notes after them.", "values": {"net_doping_per_cm3": [1e+18, 1e+19, 1e+20, 1e+21], "seebeck_coefficient_microvolt_per_K": {"300 K": [724, 526, 328, 135], "600 K": [783, 585, 386, 189], "900 K": [812, 614, 415, 216]}, "seebeck_coefficient_with_scattering_by_density_of_states_microvolt_per_K": {"300 K": [694, 496, 300, 126], "600 K": [786, 588, 390, 201], "900 K": [822, 623, 425, 228]}, "seebeck_coefficient_by_axis_microvolt_per_K": {"best conducting": {"300 K": [732, 534, 336, 144], "600 K": [792, 593, 395, 198], "900 K": [818, 620, 421, 222]}, "second": {"300 K": [707, 509, 311, 114], "600 K": [761, 562, 364, 165], "900 K": [793, 594, 396, 197]}, "third": {"300 K": [728, 530, 332, 135], "600 K": [784, 586, 388, 190], "900 K": [814, 616, 418, 219]}}, "conductivity_over_relaxation_time_1e18_per_ohm_m_s": {"300 K": [0.0044, 0.044, 0.44, 3.8], "600 K": [0.0033, 0.033, 0.32, 3.0], "900 K": [0.0028, 0.028, 0.28, 2.6]}, "conductivity_over_relaxation_time_by_axis_1e18_per_ohm_m_s": {"best conducting": {"300 K": [0.0082, 0.082, 0.81, 7.2], "600 K": [0.0065, 0.065, 0.64, 6.0], "900 K": [0.0057, 0.057, 0.57, 5.4]}, "second": {"300 K": [0.0041, 0.041, 0.4, 3.2], "600 K": [0.0026, 0.026, 0.25, 2.2], "900 K": [0.002, 0.02, 0.19, 1.8]}, "third": {"300 K": [0.001, 0.01, 0.1, 0.89], "600 K": [0.00077, 0.0077, 0.077, 0.71], "900 K": [0.00066, 0.0066, 0.066, 0.62]}}, "fermi_level_below_the_valence_band_top_eV": {"300 K": [-0.16, -0.1, -0.04, 0.03], "600 K": [-0.38, -0.26, -0.14, 0.0], "900 K": [-0.6, -0.42, -0.24, -0.05]}, "conductivity_mass_in_electron_masses": {"300 K": [6.4, 6.4, 6.5, 7.5], "600 K": [8.6, 8.6, 8.7, 9.5], "900 K": [10, 10, 10, 11]}, "seebeck_mass_in_electron_masses": {"300 K": [6.0, 6.0, 5.9, 5.3], "600 K": [4.7, 4.7, 4.7, 4.4], "900 K": [3.9, 3.9, 3.9, 3.7]}, "highest_power_factor_over_relaxation_time_1e10_W_per_m_K2_s": {"300 K": 7.6, "600 K": 11, "900 K": 12}, "doping_at_that_power_factor_per_cm3": {"300 K": 6e+20, "600 K": 1e+21, "900 K": 1e+21}, "seebeck_coefficient_at_that_power_factor_microvolt_per_K": {"300 K": 182, "600 K": 189, "900 K": 216}, "gap_of_these_bands_eV": 4.92}, "structure": {"cell": {"a": 5.521, "b": 8.255, "c": 8.725, "alpha": 92.8, "beta": 95.91, "gamma": 97.33}, "sites": [["Ca", "2i", 0.2079, 0.3392, 0.0381], ["Ca", "2i", 0.258, 0.5442, 0.6525], ["Se", "2i", 0.225, 0.1774, 0.4207], ["Se", "2i", 0.2734, 0.9435, 0.8177], ["Se", "2i", 0.3242, 0.6899, 0.2396], ["O", "2i", 0.0054, 0.0222, 0.3112], ["O", "2i", 0.0484, 0.3147, 0.4782], ["O", "2i", 0.0484, 0.5733, 0.1788], ["O", "2i", 0.1819, 0.7547, 0.8702], ["O", "2i", 0.2486, 0.0731, 0.9628], ["O", "2i", 0.3674, 0.2668, 0.2798], ["O", "2i", 0.4114, 0.6267, 0.4159], ["O", "2i", 0.4903, 0.4178, 0.86]], "relaxed_in": "r²SCAN", "starting_structure": "a calculated one from the Materials Project"}, "ground_state": {"method": "r²SCAN", "program": "dft", "energy_above_hull_meV_per_atom": 0, "magnetic_order": "none"}, "notes_on_the_results": {"notes": ["The holes are so heavy that they may hop rather than move in bands, which the calculation assumes.", "The bands are r²SCAN's, corrected by a fit to HSE06's own levels at 37 k-points. Near the edges the fit misses a point that is left out of it by about 5 meV, on average.", "The bands have a gap of 4.92 eV, against a gap of 3.95 eV in r²SCAN with spin–orbit coupling.", "Within 0.3 eV of their top, the valence bands have maxima at the zone-boundary point k = (0.5, 0, −0.5) (one valley), at the zone-boundary point k = (0, 0, 0.5) (one valley, 0.11 eV lower) and at the zone-boundary point k = (0.5, −0.5, 0) (one valley, 0.28 eV lower). Here k is in the reciprocal axes of the conventional cell. Valleys with a barrier of under 15 meV between them count as one. Where two bands cross, the interpolation can make the crossing look like a valley.", "The sums count the calculated bands' states within 1.2 eV of the band edges, with BoltzTraP2's limit on the Fermi function's argument (fd._FD_XMAX) set to 60. For the second set, our script finds the mean squared velocity at each energy in bins of 0.005 meV, on up to eight randomly shifted k-meshes.", "BoltzTraP2 interpolated the bands from 859 k-points that symmetry leaves distinct, and misses further points near the edges by about 1 meV. The crystal's lattice planes lie up to 8.7 Å apart, so each k-point near a band edge was put on a line of 16 across the zone, at right angles to those planes. As a check, the sums were repeated with lines of half as many, and with a Fourier series that is smoother from one line to the next, each time with other random shifts. That changes the given tables of Seebeck coefficients and conductivities by 2% or less, with a coefficient's size taken as at least 86 μV/K and at most 500.", "The highest power factor is sought among the dopings of 10¹⁷ to 10²¹ per cm³ that give the coefficient the carriers' own sign, and leave the Fermi level within 0.5 eV of the gap. At 600 and 900 K it is still rising at one of those limits."]}, "run_times": {"this_property": ["r²SCAN+SOC single point with band energies, 7 runs (26 atoms, 24 k-points): from 25 s (bands at 7 k-points) to 72 s (bands at 58 k-points) on 16 vCPUs (AMD EPYC), summing to 7.1 min.", "Gaussian-process model of a hybrid's correction to the bands, 3 runs: 1 to 3 s each on 4 vCPUs (AMD EPYC), summing to 6 s.", "HSE06+SOC single point with band energies, 5 runs (26 atoms, 12 k-points, bands at 6 k-points, light settings): 77 to 97 s each on 32 vCPUs (AMD EPYC), summing to 7.0 min.", "r²SCAN+SOC single point with band energies, 9 runs (26 atoms, 24 k-points): from 69 s (bands at 63 k-points) to 3.0 min (bands at 64 k-points) on 16 vCPUs (Intel Xeon), summing to 18 min.", "BoltzTraP2, band interpolation and Boltzmann transport, 3 runs (26 atoms, 14 bands): from 20 s (431 irreducible k-points) to 31 s (859 irreducible k-points) on 4 vCPUs (AMD EPYC), summing to 77 s.", "BoltzTraP2, band interpolation and search for valleys (26 atoms, 14 bands, 290 irreducible k-points): 2 s on 4 vCPUs (AMD EPYC).", "Together these used 10 vCPU-hours."]}}